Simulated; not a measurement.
{"formula": "Mn2Sn3O8", "space_group": "C2/m", "property": "relaxed structure and formation energy", "method": {"name": "r²SCAN+U (U = 1.7 eV on Mn)", "program": "dft", "known_error": "On oxides and halides with a U in our tests, it missed measured formation enthalpies by 0.03 eV per atom and volumes by 1% on average. Its competing phases and elements may have used any of our builds. Put on one zero, their energies agreed within 0.13 meV per atom in nine of ten, but about one magnetic run in fifty ended in another state."}, "notes": ["A learned potential took the relaxation's first steps, and DFT finished it. No distortion of lower symmetry was looked for, except any that an order of spins or orbitals brings, so the crystal may be unstable against one.", "The values with spin–orbit coupling rest on a further run, with no atom moved and the spins started along c. All the others leave it out.", "The hull is built from a list of measured and predicted phases of these elements, in the same method. Most of those were relaxed by a learned potential and then loosely by DFT, which in a few left the potential's cell as it was.", "The energies of the metals with a U, and of O₂, F₂ and Cl₂, each have a shift that is fitted to measured formation enthalpies.", "A label such as Sn1 counts that element's sites, in the structure's order.", "The formation energy is relative to Mn's fitted energy, grey Sn and O₂'s fitted energy.", "Our list of phases has no other structure of this formula, so none was compared.", "Its gap is called direct or indirect in the zone of the magnetic cell, which is twice as large as the crystal's primitive cell and folds its bands.", "In our tests on oxides of divalent Mn or Ni, the gap in r²SCAN with a U was mostly too narrow, by up to 1.8 eV.", "r²SCAN+U can choose the wrong magnetic order, or give one to a crystal that really has none."], "values": {"formation_energy_eV_per_atom": -1.922, "energy_above_hull_meV_per_atom": 57, "band_gap_eV": 1.19, "gap_is_direct": true, "least_direct_gap_eV": 1.19, "density_g_per_cm3": 5.83, "volume_Å3_per_atom": 13.01, "magnetic_order": "antiferromagnetic", "kind_of_order_is_decided_in_this_method": true, "net_moment_μB_per_formula_unit": 0.0, "formation_energy_with_spin_orbit_eV_per_atom": -1.916, "band_gap_with_spin_orbit_eV": 1.19, "dimensions_of_bonding": 3, "is_polar": false, "nearest_neighbours_Å": {"Sn–O": 2.03, "Mn–O": 2.06}, "neighbours": {"Mn": "5 O (1 at 2.06, 2 at 2.17 and 2 at 2.27 Å) [distorted MnO₅ square pyramid]", "Sn1": "6 O (2 at 2.05 and 4 at 2.08 Å) [SnO₆ octahedron, angles 83 to 97°]", "Sn2": "6 O (2 at 2.03 and 4 at 2.11 Å) [SnO₆ octahedron, angles 81 to 97°]", "O1": "3 Sn (1 at 2.05 and 2 at 2.11 Å)", "O2": "2 Sn at 2.03 Å and 1 Mn at 2.06 Å", "O3": "2 Sn at 2.08 and 2.11 Å and 2 Mn at 2.17 and 2.27 Å"}, "shortest_distances_of_other_pairs_Å": {"Sn–Sn": 3.02, "Mn–Sn": 3.19, "Mn–Mn": 3.45}, "lowest_mixture_of_other_formulas": [{"formula": "Mn2SnO4", "space_group": "Imma", "share_of_atoms": 0.538, "formation_energy_eV_per_atom": -1.989, "structure_is_from": "the Materials Project"}, {"formula": "SnO2", "space_group": "P4_2/mnm", "share_of_atoms": 0.462, "formation_energy_eV_per_atom": -1.968, "structure_is_from": "the Materials Project"}], "energy_above_that_mixture_meV_per_atom": 57}, "structure": {"cell": {"a": 10.344, "b": 6.214, "c": 5.384, "beta": 102.25}, "sites": [["Mn", "4i", 0.2951, 0, 0.9089], ["Sn", "2a", 0, 0, 0], ["Sn", "4h", 0, 0.257, 0.5], ["O", "4i", 0.1016, 0, 0.3716], ["O", "4i", 0.3953, 0, 0.6162], ["O", "8j", 0.1187, 0.2252, 0.8676]], "relaxed_in": "r²SCAN+U (U = 1.7 eV on Mn)", "before_relaxation": {"source": "a calculated one from the Alexandria database", "space_group": "C2/m", "cell": {"a": 10.5, "b": 6.293, "c": 5.457, "beta": 102.18}, "sites": [["Mn", "4i", 0.2946, 0, 0.9087], ["Sn", "2a", 0, 0, 0], ["Sn", "4h", 0, 0.2572, 0.5], ["O", "4i", 0.1019, 0, 0.3713], ["O", "4i", 0.395, 0, 0.6158], ["O", "8j", 0.1194, 0.225, 0.8678]]}}, "notes_on_the_results": {"notes": ["Through its 5 O, Mn shares edges with 2 Mn and 1 Sn, and corners with 8 Sn. Through its 6 O, Sn1 shares edges with 2 Mn and 4 Sn, and corners with 4 Mn. Through its 6 O, Sn2 shares edges with 4 Sn, and corners with 6 Mn.", "The relaxed crystal is itself among the listed phases, one from Alexandria.", "Occupations of the d shells' natural orbitals, out of 1 for each spin, with U = 1.7 eV on Mn: Mn, majority 1.00 × 3, 0.99 × 2 and minority 0.08, 0.06, 0.04, 0.03, 0.02."]}, "run_times": {"relaxation_and_ground_state": ["The learned potential PET-OMat, first guess at the structure, which DFT may not use (13 atoms): 8 s on 4 vCPUs (Intel Xeon).", "r²SCAN+U single point, 4 runs (13 atoms, spin-polarised): from 14 s (60 k-points, light settings) to 24 s (60 k-points) on 4 vCPUs (AMD EPYC), summing to 72 s.", "r²SCAN+U single point, 12 runs (spin-polarised): from 6 s (26 atoms, 30 k-points, light settings) to 21 s (26 atoms, 108 k-points) on 16 vCPUs (AMD EPYC), summing to 2.0 min.", "r²SCAN+U relaxation (13 atoms, 135 k-points, spin-polarised, 5 steps): 12 s on 16 vCPUs (Intel Xeon).", "r²SCAN+U single point with band energies (26 atoms, 108 k-points, bands at 78 k-points, spin-polarised): 4 s on one H100 GPU.", "r²SCAN+U single point with band energies, 2 runs (26 atoms, spin-polarised): 14 s (24 k-points, bands at 11 k-points) and 19 s (108 k-points, bands at 21 k-points) on 16 vCPUs.", "r²SCAN+U+SOC single point with band energies (26 atoms, 24 k-points, bands at 11 k-points): 11 min on 4 vCPUs (Intel Xeon).", "Together these used 94 vCPU-minutes and 4 s of an H100."]}}